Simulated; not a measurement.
{"property": "charge levels of a point defect", "host": "germanium", "formula": "Ge", "space_group": "Fd-3m", "defect": "an interstitial O", "symbol": "O_i", "method": "The defects' values and the gaps are calculated by DFT, and not measured. The main ones are the hybrid HSE06's, with r²SCAN's beside them where those were obtained. The program is the DFT code, a plane-wave PAW code, at 420 eV, with one mean-value k-point in each supercell. In every functional the cell is held at r²SCAN's lattice, and the host's sites and the distances between them are r²SCAN's. At each charge r²SCAN relaxed many starts in the small cell (sites, bonds made or broken, spins and random moves), and the best of those in the main cell. HSE06 then relaxed the best few at the charges that might be stable, with further starts where a carrier might settle on one atom. In the main cell the lowest states' energies add r²SCAN's change from that k-point to a 2×2×2 mesh. Charged cells have Kumagai and Oba's correction (Phys. Rev. B 89, 195205), by our own code, with the static permittivity. Band edges are the perfect crystal's in the same functional, a hybrid's from a coarse mesh plus r²SCAN's change to a fine one, and they aren't shifted to the measured gap. As a check of the size, r²SCAN's lowest structures were relaxed again in the large cell. There is no spin–orbit coupling, dispersion term or vibrational energy. Each run's spin is collinear and fixed. Open shells with no net spin were tried only on dangling bonds in a covalent crystal, or where some moments had turned over by themselves. Holes on separate anions were mostly tried only with parallel spins, so their net spin is undecided.", "known_error": "Against 60 measured levels of pairs, most of them in Si and none a deep one in an oxide, this method's HSE06 missed by 0.09 eV on average and by at most 0.42, so close levels or spins may be in the wrong order, and 14 of the 60 came out metastable or at or beyond a band's edge. Against 18 measured binding energies HSE06 missed by 0.21 eV on average and by at most 0.74, nearly always binding too strongly. Other functionals' values weren't checked against measurements. Levels in wide-gap oxides and nitrides are probably less sure, since they move with the share of exact exchange. The large cell moved about 95% of r²SCAN's levels and bindings by 0.09 eV or less, though it tends to move a layered host's further. Searching 61 defects again, with three times the random moves, found a lower state in HSE06 for 5 of them, by 0.2 to 0.5 eV, and at 7 of 183 stable charges.", "definitions": "Each charge has the lowest sites, shape and spin that were found for it, so a level may join states on unlike sites. Levels are thermodynamic. Stable charges, structures and unlabelled values are HSE06's. A level at or just beyond an edge is of a localised state, and may lie inside the real gap, above all where HSE06's is too narrow. Another functional's values are for the same charges, from its own valence band, and may lie outside its own gap. They're left out where no such state was obtained in it, or its lowest isn't counted. A state isn't counted if a carrier has over 30% of its weight spread on the far half of the atoms, so shallow, hydrogen-like levels are missing, and such a donor or acceptor shows as charged across the gap. Nor is one in which the host breaks down at an extreme charge, by joining its anions with more holes than the parts bring or by further atoms leaving their sites, though most that have a milder charge's shape do count, as do most pairs with v_O at +2. Such states weren't searched in full. A state's energy is its cell's less the perfect cell's, with its electrons exchanged at the valence band's top and no reservoir for its atoms. Its nearest atoms are in Å from its middle. An atom's moment is the spin in its share of the cell, which can be a neighbour's dangling bond's. A small v is a vacancy.", "notes_with_values_in_HSE06_unless_they_name_another_method": [], "band_gap_eV": {"HSE06": 0.75, "r2SCAN": 0.35}, "stable_charges_in_HSE06": [0], "charge_transition_levels": [], "states": [{"method": "HSE06, with r²SCAN's change to the finer mesh in its energy", "charge": 0, "stable_for_fermi_levels_eV": [0.0, 0.75], "net_spin_μB": 0, "structure": "One O lies between the sites, with 2 Ge at 1.76 Å. Of the host's other atoms, these have drawn apart: Ge–Ge from 2.46 to 3.34 Å.", "energy_eV": {"HSE06": -565.804}, "of_which_Kumagai_Oba_correction_eV": 0, "nearest_atoms": ["O 0.00 0.00 0.00", "Ge -1.36 -0.57 -0.96", "Ge 0.57 1.36 0.97", "Ge 0.22 -1.84 -2.28", "Ge 1.84 -0.22 2.29", "Ge 1.78 2.66 -0.69", "Ge -2.67 -1.78 0.69"]}], "search": {"charges_tried": [-2, -1, 0, 1, 2], "r2SCAN_relaxations_in_the_small_cell": 237, "r2SCAN_relaxations_in_the_main_cell": 11, "HSE06_relaxations": 1}, "host_crystal": {"lattice": "relaxed in r²SCAN", "primitive_cell_Å": ["0.0000 2.8377 -2.8377", "-2.8373 -2.8377 0.0000", "0.0000 2.8377 2.8377"], "atoms_Å": ["Ge -2.1280 0.7094 -2.1283", "Ge -0.7093 2.1283 2.1283"], "static_permittivity_in_r2SCAN_xx_yy_zz": [17.6, 17.6, 17.6], "supercells": {"small": {"atoms": 64, "nearest_image_Å": 11.3}, "main": {"atoms": 216, "nearest_image_Å": 17.0, "matrix": [[3, 6, 3], [3, 0, 3], [3, 0, -3]], "k_point": [0.23, -0.23, -0.25]}, "large": {"atoms": 440, "nearest_image_Å": 23.7}}}, "run_times": ["search of many r²SCAN relaxations, four at a time, in the small cell, 5 runs (65 atoms): 982 to 2,160 s each on 16 vCPUs (AMD EPYC).", "r²SCAN relaxation, in the main cell: 79 s on 32 vCPUs (AMD EPYC).", "r²SCAN relaxation, in the main cell, 11 runs: 7 to 12 s each on one H100.", "HSE06 band edges, in the primitive cell (2 atoms): 10 s on 32 vCPUs (AMD EPYC).", "r²SCAN band edges, in the primitive cell, 2 runs (2 atoms): 6 to 20 s each on 32 vCPUs (AMD EPYC).", "HSE06 relaxation, in the main cell, 2 runs: 16 to 19 s each on one H100.", "r²SCAN single point, in the main cell on 2×2×2 k-points: 239 s on 32 vCPUs (AMD EPYC).", "r²SCAN single point, in the main cell on 2×2×2 k-points, 5 runs: 11 to 21 s each on one H100.", "r²SCAN single point, in the main cell: 5 s on one H100.", "r²SCAN relaxation, in the large cell, 2 runs: 14 to 24 s each on one H100."]}